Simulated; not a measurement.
{"formula": "Zr13Ru2", "space_group": "P-1", "property": "relaxed structure and formation energy", "method": {"name": "r²SCAN", "program": "dft", "known_error": "On alloys and other crystals with few anions or none in our tests, it missed measured formation enthalpies by 0.05 eV per atom and volumes by 1.5% on average. Its competing phases and elements may have used any of our builds. Put on one zero, their energies agreed within 0.13 meV per atom in nine of ten, but about one magnetic run in fifty ended in another state."}, "notes": ["A learned potential took the relaxation's first steps, and DFT finished it. No distortion of lower symmetry was looked for, except any that an order of spins or orbitals brings, so the crystal may be unstable against one.", "The hull is built from a list of measured and predicted phases of these elements, in the same method. Most of those were relaxed by a learned potential and then loosely by DFT, which in a few left the potential's cell as it was.", "In our tests the cohesive energies of 22 transition metals missed by 0.4 eV per atom on average, and a compound carries its elements' errors in proportion.", "The states at the Fermi level are averaged over about 0.1 eV.", "A label such as Zr1 counts that element's sites, in the structure's order.", "The formation energy is relative to ω-Zr (lower in r²SCAN than its usual form) and hcp Ru.", "Our list of phases has no other structure of this formula, so none was compared."], "structure": {"cell": {"a": 5.993, "b": 7.57, "c": 8.37, "alpha": 63.25, "beta": 90.76, "gamma": 79.62}, "sites": [["Zr", "1a", 0, 0, 0], ["Zr", "2i", 0.0398, 0.5565, 0.6662], ["Zr", "2i", 0.2008, 0.9863, 0.6399], ["Zr", "2i", 0.2389, 0.5986, 0.9955], ["Zr", "2i", 0.2582, 0.1393, 0.2256], ["Zr", "2i", 0.437, 0.2075, 0.8511], ["Zr", "2i", 0.4728, 0.3483, 0.4209], ["Ru", "2i", 0.186, 0.751, 0.3329]], "relaxed_in": "r²SCAN", "before_relaxation": {"source": "a calculated one from the Alexandria database", "space_group": "P-1", "cell": {"a": 5.981, "b": 7.514, "c": 8.398, "alpha": 63.7, "beta": 89.58, "gamma": 80.24}, "sites": [["Zr", "1a", 0, 0, 0], ["Zr", "2i", 0.0401, 0.5523, 0.6685], ["Zr", "2i", 0.1994, 0.9909, 0.6322], ["Zr", "2i", 0.2401, 0.6048, 0.9885], ["Zr", "2i", 0.2632, 0.1438, 0.2212], ["Zr", "2i", 0.4352, 0.2081, 0.8499], ["Zr", "2i", 0.4725, 0.348, 0.4199], ["Ru", "2i", 0.1842, 0.7534, 0.3311]]}}, "values": {"formation_energy_eV_per_atom": -0.101, "energy_above_hull_meV_per_atom": 91, "cohesive_energy_eV_per_atom": 5.87, "band_gap_eV": 0.0, "states_at_fermi_level_per_eV_per_atom": 1.01, "unenhanced_sommerfeld_coefficient_mJ_per_K2_per_mol_of_atoms": 2.39, "density_g_per_cm3": 6.95, "volume_Å3_per_atom": 22.11, "magnetic_order": "none", "dimensions_of_bonding": 3, "is_polar": false, "nearest_neighbours_Å": {"Zr–Ru": 2.63, "Zr–Zr": 2.95}, "neighbours": {"Zr1": "2 Ru at 2.64 Å (180° apart) and 10 Zr at 3.06 to 3.41 Å", "Zr2": "2 Ru at 2.75 and 2.89 Å and 9 Zr at 3.00 to 3.47 Å", "Zr3, Zr5 and Zr6": "1 Ru at 2.74 to 2.85 Å and 11 Zr at 2.95 to 3.69 Å", "Zr4": "12 Zr at 3.07 to 3.80 Å and 1 Ru at 3.50 Å", "Zr7": "2 Ru at 2.63 and 2.97 Å and 10 Zr at 3.03 to 3.59 Å", "Ru": "9 Zr (8 at 2.63 to 2.97 and 1 at 3.50 Å)"}, "lowest_mixture_of_other_formulas": [{"formula": "Zr", "share_of_atoms": 0.733}, {"formula": "ZrRu", "space_group": "Pm-3m", "share_of_atoms": 0.267, "formation_energy_eV_per_atom": -0.72, "structure_is_from": "the Materials Project"}], "energy_above_that_mixture_meV_per_atom": 91}, "notes_on_the_results": {"notes": ["No lower state came from starting with parallel or opposed spins."]}, "run_times": {"relaxation_and_ground_state": ["The learned potential PET-MAD, first guess at the structure, which DFT may not use (15 atoms): 12 s on 4 vCPUs (AMD EPYC).", "r²SCAN single point, 23 runs (15 atoms): from 13 s (96 k-points, light settings) to 56 s (294 k-points) on 16 vCPUs (Intel Xeon), summing to 12 min.", "r²SCAN relaxation (15 atoms, 120 k-points, 8 steps): 33 s on 16 vCPUs (Intel Xeon).", "r²SCAN single point with band energies (15 atoms, 150 k-points, bands at 403 k-points): 53 s on 16 vCPUs (Intel Xeon).", "Together these used 3.5 vCPU-hours."]}}